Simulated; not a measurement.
{"film": "amorphous In–Ga oxide (In:Ga = 2:1)", "defect": "one added O", "series": "Added O atoms in amorphous In–Ga oxide (In:Ga = 2:1), from site to site", "method": "Plane-wave PAW DFT in our DFT code, at the one k-point (¼, ¼, ¼) and at the film's own fixed lattice. r²SCAN found the structures, with the middle of a smooth cutoff at 330 eV in the searches and then at 540 eV. HSE06, DD-PBE0 and HISS are single points at those structures, at 510 eV. DD-PBE0 has 1/ε∞ = 0.259 of exact exchange, by the film's calculated ε∞, and HISS is a double range-separated hybrid. An even number of electrons was relaxed without spin, and then tested for a lower magnetic state in r²SCAN, but in the hybrids only at a peroxide's saddles with a narrow gap. \"HSE06, relaxed\" is no single point, but has each structure converged again in HSE06. At each charge DFT relaxed starting structures about the site. Where a first round of those gave a form of the wanted sort, with an even number of electrons, a learned potential proposed more. The lowest form of that sort was taken, which needn't be the lowest in the cell. Where hops were searched, it then settled, step by step, into any lower minimum that it reaches with its charge kept, either over less than 0.2 eV or, if that minimum is no hop away, by a way no higher than its lowest hop. The film wasn't annealed about it. At −2 the added O is an oxide ion like the rest, and is taken to be the one that is left over when all O are matched to the perfect film's sites by the least movement. At 0 two O are bonded, as a peroxide. The first starts lay within about 3.5 Å of the chosen O, and were followed wherever they relaxed to. The charge −1, which has one hole within 4.2 Å of the added O, was searched from their forms. A single hole counts as trapped if two atoms have at least 0.45 of its spin in r²SCAN, by Hirshfeld's moments. r²SCAN tends to spread a hole, and to distort the film too little about it. It may find none where a hybrid would, and the hybrids' single points may bind one too weakly. That, or a missed form, would make the correlation energy U too low. So a hole was also relaxed in HSE06 directly, with the metals pushed back from one O near the defect, and the spin set there. It began from r²SCAN's lowest minimum, or from the form with no hole, and r²SCAN's starts may include its result. In \"HSE06, relaxed\", levels and comparisons between sites take the lower of the two forms, unless that hole went over 4.2 Å away. Where it's over 0.1 eV the lower, those comparisons leave out the other methods' values that involve this charge, as a film's means always do. They leave out those values in every method where HSE06's hole didn't stay at the defect, and r²SCAN's lies over 0.2 eV above one that spread or went elsewhere. A formation energy has the Fermi level at the same method's conduction edge, counts O from ½O₂ at rest, and has Kumagai and Oba's correction for a charge's images. A level (q/q′) is the Fermi level at which those charges' lowest forms tie. Unless they say otherwise, levels are counted from the same method's conduction edge in the perfect cell, with its atoms at rest, so a positive one is in the band. The valence edge is that cell's highest filled level, and a level under it means that the holes would rather be in the band. Two charges' forms may lie at different places, and what is calculated from both then includes the energy of that move. The edges are from a 2×2×2 mesh through Γ. Electrons that spread over more than a quarter of the atoms are the band's, and give no value. Atoms' charges and spins, lengths and harmonic wavenumbers are r²SCAN's, the last with all but the defect's own atoms held. A free energy adds the ideal gases, those atoms' modes and an O₂'s spin states, less the chosen O's three modes for each O of the film that those atoms include or replace, and no other change in the film's vibrations or edges. To see whether the glass itself had relaxed, each of r²SCAN's forms was undone and relaxed, which can miss a gain. A form one hop away wasn't, and may include one. It's the end of a hop that was recorded, and others may end lower. In, Ga and Zn count as bonded to O, F or N within 2.65, 2.35 and 2.5 Å, and to Cl within 0.35 more. Two anions are bonded within 2.1 Å, or 2.3 with Cl. A metal's count of O leaves out an added O₂. Its bond to O is broken or made if it passes that length by 0.15 Å on both sides. Coordinates are in Å from the middle of the defect's anions, or from the O that has most of a lone hole, as are a form's distances to the chosen site and to other forms. The film's change leaves out any atom that is added or taken out, with its bonds.", "film's_making": "The film is modelled by 8 cubic, periodic and stoichiometric cells of 180 atoms, with no surface and no hydrogen of their own. A learned potential cooled each from a melt, at 10 K/ps from 1,900 to 700 K, at no pressure. r²SCAN relaxed the cells to zero pressure, though a cube keeps a shear stress of about 1 GPa, and aged them: it put a vacancy (neutral, and +2) or a proton at each O, or a hydride beside each metal atom, relaxed, undid that and relaxed again, and kept any form that was over 0.04 eV lower with no O–O or metal–metal bond. A wider search can still find lower ones. A sputtered or ALD film isn't made so, and its structure may differ.", "known_errors": "At 30 sites of ten such defects in three compositions, r²SCAN's search was repeated with up to twice the starts and other random shakes. Of their 55 forms, 51 kept their energy within 0.05 eV. The other four differed by 0.3 to 0.5 eV (20 to 35% of r²SCAN's mean gap), two each way, so a search can miss a lower form. In cells four times as large, relaxed again in r²SCAN at the lower cutoff and with no new search, 55 formation energies moved by 0.13 eV, and 39 levels by 0.12 (root mean squares; both about 9% of that gap). Those of charged added O, of two holes and of two trapped electrons moved by up to 0.5. At the same structures, 16 r²SCAN levels differed in VASP by 0.04 eV, and 47 formation energies by 0.08 (root mean squares; 3 and 6% of that gap). From each method's conduction edge, 27 two-electron levels of added O, and of N, F or Cl in an O's place, lay on average 0.60 eV higher in r²SCAN than in the RPA with G₀W₀'s edge, and 0.42 higher in HSE06 (20 and 14% of G₀W₀'s gap). DD-PBE0's and HISS's differed from the RPA's by 2 and 4% of it (root mean squares).", "lab_check": "No energy or level of this defect in an amorphous film was compared with a measurement, so those and their trends with composition are unchecked. We found no sound measured energy of a peroxide of In, Ga or Zn. In crystals, the enthalpies of making Li₂O₂, SrO₂ and BaO₂ from their metals' oxides and O₂ were compared with measured ones, at 298 K and with r²SCAN's harmonic modes. HSE06's were too high by 0.29 eV for each added O (a root mean square; 49% of their size), which misses our bar of 0.2 eV, DD-PBE0's by 49%, HISS's by 41% and r²SCAN's by 27%. HSE06's changes between metals were off by 17% of the measured changes, within our bar of 50%. HSE06's gap of amorphous InGaZnO₄ is 21% under measured ones, and DD-PBE0's and HISS's are 8 to 9% over.", "cell": {"atoms": "In48 Ga24 O108", "side_Å": 13.21, "film's_density_g/cm³": 6.44}, "site": "cell 7, site 137, an O that was chosen at random, apart from its cell's others, though its defect then led to a lower form of the cell", "cell's_gap_eV": {"r²SCAN": 1.08, "HSE06": 2.13, "DD-PBE0": 2.91, "HISS": 3.13, "HSE06, relaxed": 2.19}, "calculated_static_permittivity_in_the_correction": 14.8, "charges": [{"charge": "0", "starting_structures": "45", "it_is": "a peroxide ion", "bonds": ["O–O at 1.488 Å"], "its_anions": [{"atom": "O", "its_metals_(and_how_many_O_each_has)": "Ga at 1.88 Å (4 O), In at 2.39 Å (6 O)", "Bader_charge_e": -0.72}, {"atom": "O", "its_metals_(and_how_many_O_each_has)": "Ga at 1.90 Å (5 O), In at 2.23 Å (6 O)", "Bader_charge_e": -0.72}], "from_the_chosen_site_Å": 3.73, "film's_change": {"furthest_move": "Ga by 0.42 Å", "bonds_broken": "1 Ga–O"}, "atoms_within_3.5_Å_xyz": "O -0.18 0.72 0.03; O 0.18 -0.72 -0.03; Ga -0.88 -1.26 1.45; Ga 1.28 1.53 -0.84; In -0.10 -0.96 -2.23; In -2.49 1.16 -0.42; O -2.41 -0.15 1.40; O -0.04 -0.06 2.79; O 1.22 0.64 -2.44; O -2.12 -0.39 -1.86; O 2.93 1.05 -0.19; O -2.03 -2.57 0.53; O 0.59 3.22 -0.56; O -2.03 2.56 1.13", "its_own_atoms'_wavenumbers_cm⁻¹": [884, 577, 544, 310, 260, 224], "formation_energy_eV": {"r²SCAN": 0.68, "HSE06": 0.87, "DD-PBE0": 0.86, "HISS": 0.79, "HSE06, relaxed": 0.85}, "to_add_for_a_free_energy_eV": {"against": "0.2 bar of O₂"}}, {"charge": "−1", "starting_structures": "9, of which 7 trapped their charge on other atoms", "its_anions": [{"atom": "O", "its_metals_(and_how_many_O_each_has)": "Ga at 1.88 Å (6 O), In at 2.17 Å (7 O)", "Bader_charge_e": -0.99, "spin": 0.55}], "atoms_with_at_least_0.1_of_the_hole's_spin": [{"atom": "O", "its_metals_(and_how_many_O_each_has)": "Ga at 1.88 Å (6 O), In at 2.17 Å (7 O)", "Bader_charge_e": -0.99, "spin": 0.55, "is_the_defect's_own_atom": true}, {"atom": "O", "its_metals_(and_how_many_O_each_has)": "Ga at 1.84 Å (4 O), Ga at 2.16 Å (6 O), In at 2.24 Å (6 O), In at 2.60 Å (7 O)", "Bader_charge_e": -1.13, "spin": 0.36, "from_the_first_Å": 2.21, "is_the_defect's_own_atom": false}], "from_the_chosen_site_Å": 2.81, "film's_change": {"furthest_move": "O by 1.06 Å", "move_over_0.5_Å": "1 O", "bonds_made": "1 In–O"}, "atoms_within_3.5_Å_xyz": "O 0.00 0.00 0.00; Ga -1.29 0.32 1.32; In -0.67 0.44 -2.01; O -0.90 2.02 0.04; O 2.15 -1.06 1.24; In 1.80 -1.81 -0.86; O 1.06 -0.67 -2.57; O -2.61 -1.09 0.57; O -0.71 -1.19 2.61; Ga 0.61 2.83 -0.64; O -1.67 -1.50 -1.95; O 0.41 -3.09 0.00; O 0.63 2.05 -2.32; O -0.55 1.42 2.81; Ga 1.08 -1.81 2.49; In -1.64 -2.81 -0.31; O 2.32 2.47 -0.05; In 3.19 0.74 0.87; O 3.19 0.01 -1.16; O -2.74 1.00 -1.80", "formation_energy_eV": {"r²SCAN": 0.46, "HSE06": 0.72, "DD-PBE0": 0.38, "HISS": 0.3, "HSE06, relaxed": 0.69}, "of_which_the_images'_correction_in_r²SCAN_eV": 0.09, "the_hole_as_it_relaxed_in_HSE06_directly,_with_that_method's_lengths_and_spins": {"its_anions": [{"atom": "O", "its_metals_(and_how_many_O_each_has)": "Ga at 1.98 Å (6 O), In at 2.30 Å (7 O), In at 2.37 Å (7 O)", "spin": 0.64}], "atoms_with_at_least_0.1_of_the_hole's_spin": [{"atom": "O", "its_metals_(and_how_many_O_each_has)": "Ga at 1.98 Å (6 O), In at 2.30 Å (7 O), In at 2.37 Å (7 O)", "spin": 0.64, "is_the_defect's_own_atom": true}, {"atom": "O", "its_metals_(and_how_many_O_each_has)": "Ga at 1.83 Å (4 O), In at 2.15 Å (6 O), In at 2.33 Å (7 O)", "spin": 0.28, "from_the_first_Å": 2.27, "is_the_defect's_own_atom": false}], "from_the_chosen_site_Å": 2.78, "from_the_other_charges'_forms_Å": {"0": 2.1, "−2": 0.2}, "film's_change": {"furthest_move": "O by 0.88 Å", "move_over_0.5_Å": "1 O and 2 In", "bonds_broken": "3 In–O", "bonds_made": "3 In–O"}, "formation_energy_eV": {"HSE06, relaxed": 0.71}}}, {"charge": "−2", "starting_structures": "39", "it_is": "an oxide ion", "its_anions": [{"atom": "O", "its_metals_(and_how_many_O_each_has)": "Ga at 1.90 Å (6 O), In at 2.16 Å (7 O), In at 2.18 Å (6 O), In at 2.47 Å (7 O)", "Bader_charge_e": -1.32}], "from_the_chosen_site_Å": 2.75, "film's_change": {"furthest_move": "O by 0.95 Å", "move_over_0.5_Å": "1 O and 2 In", "bonds_broken": "4 In–O", "bonds_made": "4 In–O"}, "atoms_within_3.5_Å_xyz": "O 0.00 0.00 0.00; Ga -1.05 0.94 1.28; In -0.53 1.02 -1.83; In 1.83 -1.00 -0.62; In -1.35 -2.05 -0.27; O -0.76 2.51 0.06; O -2.52 -0.49 0.63; O -1.61 -0.88 -1.98; O 2.35 -0.33 1.44; O 1.22 -0.06 -2.52; O 0.65 -2.72 -0.28; O -0.52 -0.53 2.73; Ga 1.27 -1.12 2.66", "its_own_atoms'_wavenumbers_cm⁻¹": [580, 462, 314], "formation_energy_eV": {"r²SCAN": -0.54, "HSE06": -0.63, "DD-PBE0": -1.34, "HISS": -1.69, "HSE06, relaxed": -0.69}, "of_which_the_images'_correction_in_r²SCAN_eV": 0.33, "to_add_for_a_free_energy_eV": {"against": "0.2 bar of O₂", "100 °C": 0.39}}], "between_the_charges'_forms_in_r²SCAN_Å": {"0 and −1": 1.5, "0 and −2": 2.1, "−1 and −2": 0.7}, "levels_from_the_conduction_edge_eV": {"(0/−2)": {"r²SCAN": -0.61, "HSE06": -0.75, "DD-PBE0": -1.1, "HISS": -1.24, "HSE06, relaxed": -0.77}, "(0/−1)": {"r²SCAN": -0.22, "HSE06": -0.14, "DD-PBE0": -0.48, "HISS": -0.49, "HSE06, relaxed": -0.16}, "(−1/−2)": {"r²SCAN": -1.0, "HSE06": -1.36, "DD-PBE0": -1.71, "HISS": -1.99, "HSE06, relaxed": -1.38}}, "those_levels_over_the_valence_edge_eV": {"(0/−2)": {"r²SCAN": 0.47, "HSE06": 1.38, "DD-PBE0": 1.82, "HISS": 1.89, "HSE06, relaxed": 1.42}, "(0/−1)": {"r²SCAN": 0.86, "HSE06": 1.98, "DD-PBE0": 2.43, "HISS": 2.64, "HSE06, relaxed": 2.03}, "(−1/−2)": {"r²SCAN": 0.08, "HSE06": 0.77, "DD-PBE0": 1.2, "HISS": 1.15, "HSE06, relaxed": 0.81}}, "correlation_energy_U,_the_second_electron's_level_less_the_first's_eV": {"r²SCAN": -0.78, "HSE06": -1.21, "DD-PBE0": -1.23, "HISS": -1.49, "HSE06, relaxed": -1.22}, "stablest_of_these_charges_at_the_conduction_edge,_before_any_hop": {"r²SCAN": "−2", "HSE06": "−2", "DD-PBE0": "−2", "HISS": "−2", "HSE06, relaxed": "−2"}, "those_methods_agree_on_it": true, "notes": ["Adding this defect and undoing it lowered the cell by 0.66 eV in r²SCAN, so the search began again from the lower cell, in which the chosen O may have moved, and all values are counted from that.", "At charge −1, r²SCAN's search also reached a form that is 0.44 eV lower, but isn't counted, as it traps its charge on other atoms."], "note_on_the_runs": "A run of rough relaxations has up to four, with the time of all and the steps of the longest.", "run_times": ["rough r²SCAN relaxations of a search, in our DFT code, 91 runs (180 to 181 atoms): 94 to 2,587 s each on 4 vCPUs (AMD EPYC, Intel Xeon).", "relaxations with a learned potential, and not DFT, 6 runs (181 atoms): 6 to 10 s each on one shared H100.", "r²SCAN relaxation and single point, in our DFT code, 6 runs (180 to 181 atoms): 280 to 867 s each on 8 vCPUs (AMD EPYC, Intel Xeon).", "single points in HSE06, DD-PBE0, HISS, with the search for lower states, in our DFT code, 4 runs (180 to 181 atoms): 43 to 126 s each on one H100.", "HSE06 relaxation and single point, in our DFT code, 5 runs (180 to 181 atoms): 24 to 69 s each on one H100.", "r²SCAN force constants by finite differences, in our DFT code, 3 runs (180 to 181 atoms): 386 to 624 s each on 8 vCPUs (AMD EPYC, Intel Xeon).", "the molecule O₂ in each method, in our DFT code (2 atoms): 82 s on one H200.", "rough r²SCAN relaxations of a search, in our DFT code (180 atoms): 7 s on one H200.", "single points in r²SCAN, HSE06, DD-PBE0, HISS, with the search for lower states, in our DFT code (180 atoms): 190 s on one H100.", "single points in HSE06, with the search for lower states, in our DFT code (180 atoms): 45 s on one H100.", "r²SCAN relaxation and single point, in our DFT code (180 atoms): 15 s on one H200."]}